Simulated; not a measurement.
{"formula": "InGaF4", "space_group": "C2/c", "property": "Bader charges", "method": {"name": "r²SCAN, with Bader's analysis of the density", "program": "our DFT code", "known_error": "In our tests on over 100 crystals, our DFT code's and VASP's mean charges of an element differed by 0.01 e in the median, and by about 0.3 e at most, in perchlorates, where our DFT code's match a calculation with all the electrons."}, "notes": ["A Bader charge is not an oxidation state: in a salt it's usually smaller, and in an alloy it also counts how the atoms share the space.", "Our own script averages the atoms' charges, and gives any maximum of the density on a bond between two like atoms of a non-metal or metalloid to those atoms.", "The remaining notes are on the crystal's structure and ground state.", "The gap of a halide in r²SCAN is typically 25 to 35% too narrow, by our tests."], "values": {"mean_charges_e": {"In": 0.94, "Ga": 2.18, "F": -0.78}, "mean_basin_volumes_Å3": {"In": 30.1, "Ga": 6.6, "F": 14.2}}, "structure": {"cell": {"a": 7.802, "b": 10.678, "c": 4.916, "beta": 113.86}, "sites": [["In", "4e", 0, 0.1474, 0.25], ["Ga", "4e", 0, 0.5815, 0.25], ["F", "8f", 0.1476, 0.2995, 0.6795], ["F", "8f", 0.1454, 0.448, 0.1632]], "relaxed_in": "r²SCAN", "starting_structure": "a calculated one from the Alexandria database"}, "ground_state": {"method": "r²SCAN", "program": "our DFT code", "energy_above_hull_meV_per_atom": 31, "magnetic_order": "none"}, "notes_on_the_results": {"notes": ["The remaining notes are on the crystal's structure and ground state.", "Another structure of this formula, one from OQMD in space group C2/c too but with its atoms arranged differently, lies 31 meV per atom below the crystal."]}, "run_times": {"this_property": ["Our DFT code, r²SCAN single point with Bader charges (12 atoms, 200 k-points): 18 s on 4 vCPUs (AMD EPYC)."]}}